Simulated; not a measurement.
{"fragment": "SiH2F2", "formula": "SiH2F2", "face": "NbSi₂(10-12)", "about": "Part of a network of reactions for the thermal atomic layer deposition of NbSi2 on itself. The slab was cut from the crystal at rev-vdW-DF2's lattice (a = 4.810, c = 6.607 Å), and is 7.6 Å thick, with its lowest 52% of atoms held and Si outermost. In rev-vdW-DF2 it had the lowest surface energy, by only 1 to 3%, of 24 endings of 6 low-index faces that aren't polar, each in its smallest cell, at chemical potentials midway between those of the film's equilibria with its two neighbouring solids. In rev-vdW-DF2's tests of this slab with Cl, CO and an adatom, a finer k-mesh than the energies' moved an energy of adsorption by up to 0.006 eV (0.5%), a wider cell (where the site was the same) by 0.01 eV (1.0%), and more held layers by 0.03 eV (2.5%), where the percentages are of those energies' mean size.", "method": "Plane-wave PAW DFT. rev-vdW-DF2 made the structures and vibrations, from starts that learned potentials proposed, and r²SCAN+rVV10, optB88-vdW and RPBE are single points on those structures. optB88-vdW is close kin to rev-vdW-DF2, so their agreement shows little, and RPBE has no dispersion, so it binds large fragments too weakly. A star marks what is adsorbed. Each fragment is alone in its cell on a clean face, where a film that grows is crowded and rough. Energies are electronic, with no zero-point energy unless they say so. The slab is Nb27Si60, with its lowest 45 atoms held, in a cell of 1.53 nm² by 25 Å, with a dipole correction. Its k-mesh is 2×2 shifted for structures and 3×3 shifted for energies, which are extrapolated from a Gaussian smearing of 0.2 eV. Each energy had a search for lower electronic states. rev-vdW-DF2's also tested for a magnet, and the other methods have spin only where it found one. Free molecules and solids were relaxed in rev-vdW-DF2 too, in cells and meshes of their own, and each method has one cutoff for them and the slab. Atoms count as bonded within 1.22 times the sum of their covalent radii plus 0.1 Å, and hollows of different stacking aren't told apart. Wavenumbers are with the slab held still, so by the reduced mass the stretch of a bond to one of its atoms is too low, by up to about half where that atom is much the lighter.", "search": "The learned potential PET-MAD relaxed 48 starts, which were made by bringing the free molecule down onto the face, and as that could put its centre on the slab, 48 more that were docked. It then tried 32 changes to the lowest. Another learned potential relaxed 96 more starts. DFT relaxed 3 of the proposed structures.", "known_errors": ["Against 9 binding energies of H, O and small molecules on Ru, Rh and Ir, derived from measurements, the mean absolute error was 0.33 eV (29% of the mean size) in rev-vdW-DF2, 0.49 (43%) in r²SCAN+rVV10, 0.33 (29%) in optB88-vdW and 0.29 (25%) in RPBE. In rev-vdW-DF2, all of them were too strong. RPBE's error is mostly that of NH₃ and two alkanes, which it binds too weakly or not at all. In rev-vdW-DF2, 7 differences between them of over 0.2 eV (0.61 on average) were 25% off, and 100% had the right sign. So rev-vdW-DF2 missed our pass mark (0.2 eV and 25%, with differences under 50% off and 85% right in sign). Trends between faces are barely tested. No measured case had a halogen, a precursor or a large ligand, or was on Mo or a compound.", "A random 75 early fragments were searched again, about three times as hard and from another seed. In rev-vdW-DF2 that found a state over 0.1 eV lower (3% of a mean formation energy) in 6 of them, by at most 0.8 eV. The larger ones among them had had about 50 to 65 starts on PET-MAD, where later ones have 112."], "first_starts_that_became_something_else_on_PET-MAD": {"SiHF2* + H*": 1}, "adsorption_energy_eV": {"reaction": "SiH2F2(g) → SiH2F2*", "rev-vdW-DF2": -0.85, "r²SCAN+rVV10": -0.95, "optB88-vdW": -0.71, "RPBE": -0.16, "range": "0.79 eV, 118% of their mean size (0.24 eV without RPBE)", "signs": "agree"}, "formation_energy_eV": {"reaction": "2 HF(g) + SiH4(g) → SiH2F2* + 2 H2(g)", "rev-vdW-DF2": -3.32, "r²SCAN+rVV10": -3.56, "optB88-vdW": -3.3, "RPBE": -2.38, "range": "1.18 eV, 38% of their mean size (0.26 eV without RPBE)", "signs": "agree"}, "desorption": {"about": "Whole, by detailed balance with an ideal gas, assuming that every collision sticks with no barrier, on 15 sites a nm². It may react sooner. The adsorbate's atoms vibrate harmonically on a rigid slab, with imaginary modes and those under 50 cm⁻¹ raised to that, which understates the entropy of what is loosely bound.", "°C": [200, 300, 400], "rev-vdW-DF2_zero_point_change_on_adsorbing_eV": -0.02, "free_energy_of_adsorption_at_10_Pa_eV": {"rev-vdW-DF2": [0.4, 0.66, 0.91], "r²SCAN+rVV10": [0.3, 0.56, 0.81], "optB88-vdW": [0.54, 0.8, 1.05]}, "log10_rate_constant_per_s": {"rev-vdW-DF2": [8.2, 9.7, 10.8], "r²SCAN+rVV10": [7.2, 8.8, 10.0], "optB88-vdW": [9.7, 11.0, 11.8], "range": [2.5, 2.2, 1.8]}, "unbound_at_this_structure_or_too_weakly_bound_for_a_rate_in": ["RPBE"]}, "in_rev-vdW-DF2": {"bonded": "Si to 2 Nb and 1 Si; H to 1 Nb (×2)", "bonds_to_the_slab_Å": {"Si2–Nb(s)": [2.69, 2.7], "Si2–Si(s)": [2.7], "H3–Nb(s)": [1.91], "H4–Nb(s)": [1.9]}, "own_bonds_Å": {"F1–Si2": 1.62, "Si2–H3": 1.66, "Si2–H4": 1.68, "Si2–F5": 1.62}, "bader_charge_e": -0.63, "bader_charges_e": {"F1": -0.87, "Si2": 2.24, "H3": -0.58, "H4": -0.57, "F5": -0.85}, "work_function_eV": {"clean": 4.98, "with_it": 5.21}, "d_band_centre_of_the_bonded_atoms_when_clean_eV": 0.62, "largest_move_of_a_slab_atom_Å": 0.16, "wavenumbers_cm-1": "82 89 132 176 184 296 349 555 577 783 820 1187 1276 1453 1478", "poses_and_their_eV_above_it_on_the_structures_mesh": [["Si to 2 Nb and 1 Si; H to 1 Nb (×2)", 0.0], ["Si to 1 Nb; H to 1 Nb", 0.33]], "structure_Å": "F1 0.00 0.00 2.10; Si2 1.28 0.58 1.30; H3 2.24 -0.77 1.27; H4 0.62 2.04 0.82; F5 2.11 1.25 2.52; Nb(s) 0.98 1.87 -1.04; Nb(s) 2.34 -0.97 -0.63; Si(s) 3.46 1.45 -0.04"}, "doubts": ["Some of these results are doubtful; see the notes after them."], "notes_on_the_results": {"doubts": ["In DFT 1 of its 3 starts didn't stay whole, and the lowest of those became SiHF2* + H*, so this minimum may be a high and short-lived one, whose energy is no guide to how strongly the face binds it."]}, "run_times": ["a search for a fragment's poses with the learned potential PET-MAD (92 atoms): 348 s on 16 vCPUs (AMD EPYC).", "relaxations with a learned potential, and not DFT (92 atoms): 8 s on one shared H100.", "rev-vdW-DF2 relaxation of a slab, 4 runs (87 to 92 atoms): 33 to 124 s each on 16 vCPUs (AMD EPYC).", "rev-vdW-DF2 single point on a slab, with a search for lower electronic states, 3 runs (87 to 92 atoms): 16 to 175 s each on 16 vCPUs (AMD EPYC).", "r²SCAN+rVV10 single point on a slab, with a search for lower electronic states, 2 runs (87 to 92 atoms): 89 to 111 s each on 16 vCPUs (AMD EPYC).", "optB88-vdW single point on a slab, with a search for lower electronic states, 2 runs (87 to 92 atoms): 48 to 53 s each on 16 vCPUs (AMD EPYC).", "RPBE single point on a slab, with a search for lower electronic states, 2 runs (87 to 92 atoms): 24 to 39 s each on 16 vCPUs (AMD EPYC).", "rev-vdW-DF2 force constants of an adsorbate by finite differences in the DFT code (92 atoms): 329 s on 16 vCPUs (AMD EPYC)."]}